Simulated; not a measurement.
{"material": "amorphous Hf₀.₆Si₀.₄O₁.₂₂N₀.₅₂ on 4H-SiC", "family": "amorphous insulators on GaN and silicon carbide", "design": {"channel": "4H-SiC", "host": "Hf", "guest": "Si", "share": 0.4, "nitrogen": 0.3}, "what": "one periodic stack of amorphous Hf₀.₆Si₀.₄O₁.₂₂N₀.₅₂ and 4H-SiC(0001), with two interfaces", "formula": "Hf24C120H24N24O56Si136", "method": "Quenched from the melt with the learned potential PET-MAD, and partly relaxed in r²SCAN with the channel's inner planes held. The barriers use this stack's line-up, HSE06 edges for the channel, and dielectric-dependent PBE0 edges for the vibrating glass. The channel is two mirrored halves, whose backs are capped with hydrogen and face each other across a gap.", "check_against_measurements": {"summary": "Barriers for holes were compared with 18 photoemission values from three groups, mostly of simple oxides on GaN. A change of insulator within one group's values was 0.63 eV off, against 1.03 eV for predicting no change, but among the metal oxides alone it was hardly better than predicting no change. Barriers for electrons failed the same check (1.6 eV off, no better than no change), and oxynitrides, the interface's own dipole and the other properties are unchecked.", "properties": {"barrier for holes": {"bar": "missed, with an error in a change of 0.63 eV, where 0.5 was allowed and predicting no change gives 1.03", "least_change_taken_as_resolved": "0.65 eV"}}, "failed": {"barrier for electrons": "an error in a change of 1.63 eV, against a bar of 0.50 and 1.60 for predicting no change"}}, "known_limit": "Against 12 measured cases on GaN and SiC, ten of this method's conduction edges were within about 0.8 eV, as often high as low. MgO's was about 3 eV too low, and that of an oxide of Al and Ti 1.5 eV too high. So a change in the barrier for electrons between insulators was no better than predicting none.", "caveats": ["By our own rule, a cell is partly crystallised if its cations' strongest Bragg peak is over half a perfect crystal's. Glassy ones have 0.15 to 0.4 of it, and some lie between.", "The hybrid's gaps of these glasses can miss those of real films by about 2 eV either way. Silica's is 9.9 eV against a measured 8.9 (Afanas'ev and Stesmans, 2000), and MgO's barriers on GaN are 2.3 eV for holes and 0.1 for electrons, against a measured 1.2 and 2.8 (Supardan and colleagues, 2019)."], "against_photoemission": "This very pair wasn't compared. In the check's HfO₂ on 4H-SiC, the insulator's conduction edge over the channel's valence edge is 0.23 eV above one group's measured value, and the barrier for holes is 0.57 eV above one group's measured value. Nitrogen moves the valence edge, and this design may miss by another amount.", "quench_ps": 13.8, "partly_crystallised": false, "strongest_bragg_peak_of_the_cations": 0.248, "barriers_ev": {"electrons": 0.999, "holes": 1.015}, "r2scan_gap_at_one_k_point_ev": 2.069, "largest_force_left_ev_angstrom": 0.07, "structure_from_learned_potential": {"lattice_angstrom": [[9.228, 5.328, 0.0], [-9.228, 5.328, 0.0], [0.0, 0.0, 45.553]], "sites_fractional": [["Si", 0.0021, 0.5007, 0.6013], ["Si", 0.1644, 0.8321, 0.5985], ["Si", 0.0051, 0.9983, 0.5997], ["Si", 0.1637, 0.3308, 0.6075], ["Si", 0.3383, 0.6703, 0.6025], ["Si", 0.3337, 0.1618, 0.6031], ["Si", 0.4967, 0.4972, 0.6006], ["Si", 0.6773, 0.8376, 0.601], ["Si", 0.5019, 0.9936, 0.6014], ["Si", 0.6609, 0.3283, 0.6008], ["Si", 0.8256, 0.6612, 0.6022], ["Si", 0.8363, 0.167, 0.602], ["C", 0.1691, 0.6664, 0.5877], ["C", 0.335, 0.998, 0.5875], ["C", 0.1698, 0.169, 0.589], ["C", 0.3286, 0.4975, 0.5899], ["C", 0.505, 0.8305, 0.5872], ["C", 0.4967, 0.3296, 0.5875], ["C", 0.6648, 0.6643, 0.5875], ["C", 0.8401, 0.0036, 0.5869], ["C", 0.6673, 0.1649, 0.5883], ["C", 0.8315, 0.4976, 0.5887], ["C", 0.9941, 0.8271, 0.5869], ["C", 0.0026, 0.3342, 0.589], ["Si", 0.1675, 0.6664, 0.5461], ["Si", 0.334, 0.0003, 0.5462], ["Si", 0.1676, 0.1684, 0.5471], ["Si", 0.3314, 0.4989, 0.5473], ["Si", 0.5007, 0.8324, 0.5462], ["Si", 0.4987, 0.3321, 0.5462], ["Si", 0.6663, 0.6664, 0.5462], ["Si", 0.8346, 0.001, 0.546], ["Si", 0.6668, 0.1663, 0.5466], ["Si", 0.8329, 0.4997, 0.5465], ["Si", 0.9981, 0.8319, 0.5457], ["Si", 0.0012, 0.3333, 0.5471], ["C", 0.1667, 0.5, 0.5326], ["C", 0.3333, 0.8333, 0.5326], ["C", 0.1667, 1.0, 0.5326], ["C", 0.3333, 0.3333, 0.5326], ["C", 0.5, 0.6667, 0.5326], ["C", 0.5, 0.1667, 0.5326], ["C", 0.6667, 0.5, 0.5326], ["C", 0.8333, 0.8333, 0.5326], ["C", 0.6667, 1.0, 0.5326], ["C", 0.8333, 0.3333, 0.5326], ["C", 0.0, 0.6667, 0.5326], ["C", 0.0, 0.1667, 0.5326], ["Si", 0.1667, 0.5, 0.491], ["Si", 0.3333, 0.8333, 0.491], ["Si", 0.1667, 1.0, 0.491], ["Si", 0.3333, 0.3333, 0.491], ["Si", 0.5, 0.6667, 0.491], ["Si", 0.5, 0.1667, 0.491], ["Si", 0.6667, 0.5, 0.491], ["Si", 0.8333, 0.8333, 0.491], ["Si", 0.6667, 1.0, 0.491], ["Si", 0.8333, 0.3333, 0.491], ["Si", 0.0, 0.6667, 0.491], ["Si", 0.0, 0.1667, 0.491], ["C", 0.1667, 0.6667, 0.4772], ["C", 0.3333, 0.0, 0.4772], ["C", 0.1667, 0.1667, 0.4772], ["C", 0.3333, 0.5, 0.4772], ["C", 0.5, 0.8333, 0.4772], ["C", 0.5, 0.3333, 0.4772], ["C", 0.6667, 0.6667, 0.4772], ["C", 0.8333, 0.0, 0.4772], ["C", 0.6667, 0.1667, 0.4772], ["C", 0.8333, 0.5, 0.4772], ["C", 0.0, 0.8333, 0.4772], ["C", 0.0, 0.3333, 0.4772], ["Si", 0.1667, 0.6667, 0.4358], ["Si", 0.3333, 0.0, 0.4358], ["Si", 0.1667, 0.1667, 0.4358], ["Si", 0.3333, 0.5, 0.4358], ["Si", 0.5, 0.8333, 0.4358], ["Si", 0.5, 0.3333, 0.4358], ["Si", 0.6667, 0.6667, 0.4358], ["Si", 0.8333, 0.0, 0.4358], ["Si", 0.6667, 0.1667, 0.4358], ["Si", 0.8333, 0.5, 0.4358], ["Si", 0.0, 0.8333, 0.4358], ["Si", 0.0, 0.3333, 0.4358], ["C", 1.0, 0.5, 0.4221], ["C", 0.1667, 0.8333, 0.4221], ["C", 0.0, 0.0, 0.4221], ["C", 0.1667, 0.3333, 0.4221], ["C", 0.3333, 0.6667, 0.4221], ["C", 0.3333, 0.1667, 0.4221], ["C", 0.5, 0.5, 0.4221], ["C", 0.6667, 0.8333, 0.4221], ["C", 0.5, 1.0, 0.4221], ["C", 0.6667, 0.3333, 0.4221], ["C", 0.8333, 0.6667, 0.4221], ["C", 0.8333, 0.1667, 0.4221], ["Si", 1.0, 0.5, 0.3805], ["Si", 0.1667, 0.8333, 0.3805], ["Si", 0.0, 0.0, 0.3805], ["Si", 0.1667, 0.3333, 0.3805], ["Si", 0.3333, 0.6667, 0.3805], ["Si", 0.3333, 0.1667, 0.3805], ["Si", 0.5, 0.5, 0.3805], ["Si", 0.6667, 0.8333, 0.3805], ["Si", 0.5, 1.0, 0.3805], ["Si", 0.6667, 0.3333, 0.3805], ["Si", 0.8333, 0.6667, 0.3805], ["Si", 0.8333, 0.1667, 0.3805], ["C", 0.1667, 0.6667, 0.3667], ["C", 0.3333, 0.0, 0.3667], ["C", 0.1667, 0.1667, 0.3667], ["C", 0.3333, 0.5, 0.3667], ["C", 0.5, 0.8333, 0.3667], ["C", 0.5, 0.3333, 0.3667], ["C", 0.6667, 0.6667, 0.3667], ["C", 0.8333, 0.0, 0.3667], ["C", 0.6667, 0.1667, 0.3667], ["C", 0.8333, 0.5, 0.3667], ["C", 0.0, 0.8333, 0.3667], ["C", 0.0, 0.3333, 0.3667], ["H", 0.1667, 0.6667, 0.3432], ["H", 0.3333, 0.0, 0.3432], ["H", 0.1667, 0.1667, 0.3432], ["H", 0.3333, 0.5, 0.3432], ["H", 0.5, 0.8333, 0.3432], ["H", 0.5, 0.3333, 0.3432], ["H", 0.6667, 0.6667, 0.3432], ["H", 0.8333, 0.0, 0.3432], ["H", 0.6667, 0.1667, 0.3432], ["H", 0.8333, 0.5, 0.3432], ["H", 0.0, 0.8333, 0.3432], ["H", 0.0, 0.3333, 0.3432], ["Si", 0.9951, 0.5023, 0.9997], ["Si", 0.1642, 0.8371, 0.0001], ["Si", 0.9958, 0.0043, 0.9997], ["Si", 0.1648, 0.3349, 0.0029], ["Si", 0.3301, 0.6644, 0.0018], ["Si", 0.3316, 0.1674, 0.0004], ["Si", 0.4996, 0.5024, 0.0005], ["Si", 0.6645, 0.8363, 0.0002], ["Si", 0.4924, 0.9949, 0.0005], ["Si", 0.6637, 0.3389, 0.0002], ["Si", 0.8258, 0.6717, 0.9972], ["Si", 0.8282, 0.1677, 0.0011], ["C", 0.1641, 0.6683, 0.013], ["C", 0.3298, 0.0001, 0.0148], ["C", 0.1643, 0.1679, 0.0141], ["C", 0.3318, 0.5006, 0.0149], ["C", 0.4961, 0.8313, 0.0141], ["C", 0.4979, 0.3353, 0.0142], ["C", 0.6636, 0.6693, 0.0141], ["C", 0.8304, 0.0024, 0.0145], ["C", 0.6609, 0.168, 0.0131], ["C", 0.8305, 0.5049, 0.0126], ["C", 0.9958, 0.8352, 0.0125], ["C", 0.9971, 0.3361, 0.014], ["Si", 0.1662, 0.6671, 0.0553], ["Si", 0.3327, 0.0, 0.0556], ["Si", 0.1662, 0.1664, 0.0556], ["Si", 0.3337, 0.5004, 0.0561], ["Si", 0.4994, 0.8328, 0.0556], ["Si", 0.5, 0.3337, 0.0554], ["Si", 0.6667, 0.6672, 0.0551], ["Si", 0.833, 0.0001, 0.0555], ["Si", 0.6653, 0.167, 0.0551], ["Si", 0.8327, 0.5012, 0.0548], ["Si", 0.9989, 0.8335, 0.0546], ["Si", 0.9994, 0.3339, 0.0556], ["C", 0.1667, 0.5, 0.069], ["C", 0.3333, 0.8333, 0.069], ["C", 0.1667, 1.0, 0.069], ["C", 0.3333, 0.3333, 0.069], ["C", 0.5, 0.6667, 0.069], ["C", 0.5, 0.1667, 0.069], ["C", 0.6667, 0.5, 0.069], ["C", 0.8333, 0.8333, 0.069], ["C", 0.6667, 1.0, 0.069], ["C", 0.8333, 0.3333, 0.069], ["C", 0.0, 0.6667, 0.069], ["C", 0.0, 0.1667, 0.069], ["Si", 0.1667, 0.5, 0.1105], ["Si", 0.3333, 0.8333, 0.1105], ["Si", 0.1667, 1.0, 0.1105], ["Si", 0.3333, 0.3333, 0.1105], ["Si", 0.5, 0.6667, 0.1105], ["Si", 0.5, 0.1667, 0.1105], ["Si", 0.6667, 0.5, 0.1105], ["Si", 0.8333, 0.8333, 0.1105], ["Si", 0.6667, 1.0, 0.1105], ["Si", 0.8333, 0.3333, 0.1105], ["Si", 0.0, 0.6667, 0.1105], ["Si", 0.0, 0.1667, 0.1105], ["C", 0.1667, 0.6667, 0.1244], ["C", 0.3333, 0.0, 0.1244], ["C", 0.1667, 0.1667, 0.1244], ["C", 0.3333, 0.5, 0.1244], ["C", 0.5, 0.8333, 0.1244], ["C", 0.5, 0.3333, 0.1244], ["C", 0.6667, 0.6667, 0.1244], ["C", 0.8333, 0.0, 0.1244], ["C", 0.6667, 0.1667, 0.1244], ["C", 0.8333, 0.5, 0.1244], ["C", 0.0, 0.8333, 0.1244], ["C", 0.0, 0.3333, 0.1244], ["Si", 0.1667, 0.6667, 0.1658], ["Si", 0.3333, 0.0, 0.1658], ["Si", 0.1667, 0.1667, 0.1658], ["Si", 0.3333, 0.5, 0.1658], ["Si", 0.5, 0.8333, 0.1658], ["Si", 0.5, 0.3333, 0.1658], ["Si", 0.6667, 0.6667, 0.1658], ["Si", 0.8333, 0.0, 0.1658], ["Si", 0.6667, 0.1667, 0.1658], ["Si", 0.8333, 0.5, 0.1658], ["Si", 0.0, 0.8333, 0.1658], ["Si", 0.0, 0.3333, 0.1658], ["C", 1.0, 0.5, 0.1795], ["C", 0.1667, 0.8333, 0.1795], ["C", 0.0, 0.0, 0.1795], ["C", 0.1667, 0.3333, 0.1795], ["C", 0.3333, 0.6667, 0.1795], ["C", 0.3333, 0.1667, 0.1795], ["C", 0.5, 0.5, 0.1795], ["C", 0.6667, 0.8333, 0.1795], ["C", 0.5, 1.0, 0.1795], ["C", 0.6667, 0.3333, 0.1795], ["C", 0.8333, 0.6667, 0.1795], ["C", 0.8333, 0.1667, 0.1795], ["Si", 1.0, 0.5, 0.2211], ["Si", 0.1667, 0.8333, 0.2211], ["Si", 0.0, 0.0, 0.2211], ["Si", 0.1667, 0.3333, 0.2211], ["Si", 0.3333, 0.6667, 0.2211], ["Si", 0.3333, 0.1667, 0.2211], ["Si", 0.5, 0.5, 0.2211], ["Si", 0.6667, 0.8333, 0.2211], ["Si", 0.5, 1.0, 0.2211], ["Si", 0.6667, 0.3333, 0.2211], ["Si", 0.8333, 0.6667, 0.2211], ["Si", 0.8333, 0.1667, 0.2211], ["C", 0.1667, 0.6667, 0.2349], ["C", 0.3333, 0.0, 0.2349], ["C", 0.1667, 0.1667, 0.2349], ["C", 0.3333, 0.5, 0.2349], ["C", 0.5, 0.8333, 0.2349], ["C", 0.5, 0.3333, 0.2349], ["C", 0.6667, 0.6667, 0.2349], ["C", 0.8333, 0.0, 0.2349], ["C", 0.6667, 0.1667, 0.2349], ["C", 0.8333, 0.5, 0.2349], ["C", 0.0, 0.8333, 0.2349], ["C", 0.0, 0.3333, 0.2349], ["H", 0.1667, 0.6667, 0.2584], ["H", 0.3333, 0.0, 0.2584], ["H", 0.1667, 0.1667, 0.2584], ["H", 0.3333, 0.5, 0.2584], ["H", 0.5, 0.8333, 0.2584], ["H", 0.5, 0.3333, 0.2584], ["H", 0.6667, 0.6667, 0.2584], ["H", 0.8333, 0.0, 0.2584], ["H", 0.6667, 0.1667, 0.2584], ["H", 0.8333, 0.5, 0.2584], ["H", 0.0, 0.8333, 0.2584], ["H", 0.0, 0.3333, 0.2584], ["Hf", 0.2925, 0.5021, 0.8347], ["Si", 0.0364, 0.294, 0.7796], ["O", 0.1146, 0.6658, 0.9161], ["N", 0.3978, 0.8122, 0.7016], ["O", 0.495, 0.4891, 0.6364], ["N", 0.9947, 0.0165, 0.9616], ["O", 0.631, 0.8848, 0.8686], ["N", 0.223, 0.8924, 0.6824], ["O", 0.1782, 0.3531, 0.9656], ["O", 0.4756, 0.2597, 0.8084], ["N", 0.3301, 0.1557, 0.9633], ["Hf", 0.5068, 0.156, 0.9431], ["O", 0.5864, 0.5849, 0.7386], ["Si", 0.6246, 0.249, 0.8177], ["N", 0.9788, 0.6113, 0.6881], ["N", 0.485, 0.4991, 0.9629], ["Si", 0.5429, 0.7356, 0.8867], ["O", 0.8474, 0.1643, 0.6375], ["O", 0.707, 0.664, 0.7955], ["O", 0.3261, 0.9887, 0.9148], ["O", 0.9599, 0.9513, 0.8487], ["N", 0.7989, 0.6748, 0.9602], ["Hf", 0.8182, 0.575, 0.7857], ["O", 0.5878, 0.6917, 0.6792], ["O", 0.6412, 0.8887, 0.7756], ["Si", 0.2844, 0.6614, 0.7219], ["O", 0.2372, 0.3193, 0.8661], ["Hf", 0.6581, 0.5175, 0.9326], ["Si", 0.6875, 0.5179, 0.7275], ["N", 0.8677, 0.0475, 0.9071], ["Si", 0.3863, 0.9696, 0.6999], ["Si", 0.1845, 0.9931, 0.6557], ["Hf", 0.0869, 0.8821, 0.8364], ["O", 0.0054, 0.5176, 0.6375], ["O", 0.2977, 0.9167, 0.7751], ["Si", 0.975, 0.5014, 0.9283], ["O", 0.0296, 0.4393, 0.7696], ["O", 0.9917, 0.5051, 0.9638], ["Hf", 0.9828, 0.1981, 0.9379], ["Si", 0.3138, 0.3295, 0.8988], ["N", 0.6541, 0.451, 0.6921], ["N", 0.4767, 0.9751, 0.9633], ["O", 0.5511, 0.0781, 0.6854], ["O", 0.3117, 0.462, 0.917], ["O", 0.4448, 0.7682, 0.9097], ["O", 0.167, 0.0449, 0.8002], ["Hf", 0.3024, 0.2682, 0.7929], ["O", 0.1444, 0.2611, 0.759], ["O", 0.0303, 0.9937, 0.6361], ["O", 0.0563, 0.2328, 0.6999], ["O", 0.3828, 0.0897, 0.7215], ["Si", 0.1431, 0.921, 0.7748], ["N", 0.1441, 0.3127, 0.6457], ["Hf", 0.2039, 0.699, 0.78], ["O", 0.3255, 0.3461, 0.6931], ["Si", 0.1895, 0.3736, 0.6809], ["Si", 0.9858, 0.6956, 0.8988], ["O", 0.5102, 0.9714, 0.636], ["N", 0.0923, 0.9614, 0.7432], ["O", 0.992, 0.8414, 0.9128], ["Si", 0.3338, 0.492, 0.9518], ["O", 0.8241, 0.3077, 0.6961], ["O", 0.4088, 0.4969, 0.8014], ["O", 0.4458, 0.6051, 0.8646], ["Hf", 0.5549, 0.6753, 0.7726], ["O", 0.1694, 0.8414, 0.9636], ["O", 0.9913, 0.3681, 0.9169], ["N", 0.607, 0.1758, 0.8514], ["O", 0.7534, 0.0239, 0.6885], ["N", 0.2035, 0.5285, 0.6953], ["N", 0.665, 0.1074, 0.7389], ["N", 0.6173, 0.132, 0.7921], ["O", 0.8342, 0.177, 0.9655], ["O", 0.0214, 0.7183, 0.8647], ["O", 0.2467, 0.6418, 0.8196], ["O", 0.7984, 0.6457, 0.6395], ["Hf", 0.1998, 0.1648, 0.7246], ["O", 0.6476, 0.3311, 0.6371], ["Hf", 0.164, 0.0097, 0.9391], ["O", 0.3542, 0.6521, 0.7544], ["O", 0.1319, 0.3173, 0.8107], ["Hf", 0.716, 0.0936, 0.8756], ["Hf", 0.4453, 0.1415, 0.8778], ["O", 0.3207, 0.6383, 0.9637], ["Hf", 0.5322, 0.1883, 0.757], ["N", 0.144, 0.6825, 0.736], ["Hf", 0.473, 0.345, 0.6645], ["Hf", 0.3306, 0.8153, 0.9356], ["Hf", 0.176, 0.6824, 0.6661], ["Hf", 0.5557, 0.8608, 0.6661], ["O", 0.6739, 0.8524, 0.9647], ["N", 0.0401, 0.7551, 0.7948], ["N", 0.7163, 0.8548, 0.6377], ["Si", 0.7045, 0.0636, 0.7726], ["O", 0.6554, 0.3471, 0.9628], ["O", 0.3739, 0.2593, 0.7545], ["N", 0.6978, 0.3982, 0.7524], ["O", 0.9056, 0.2009, 0.856], ["O", 0.8698, 0.8272, 0.6835], ["Si", 0.7055, 0.1345, 0.7037], ["Hf", 0.9499, 0.094, 0.6645], ["Hf", 0.8115, 0.8551, 0.9356], ["O", 0.1639, 0.1788, 0.9119], ["O", 0.6487, 0.691, 0.9078], ["Hf", 0.9481, 0.4986, 0.7286], ["O", 0.1524, 0.8375, 0.6344], ["N", 0.8485, 0.5329, 0.9121], ["Si", 0.7349, 0.7377, 0.6606], ["N", 0.4657, 0.3171, 0.9029], ["O", 0.3404, 0.6872, 0.6389], ["N", 0.3315, 0.1456, 0.6413], ["O", 0.879, 0.1507, 0.7807], ["O", 0.2578, 0.0311, 0.8576], ["Hf", 0.8143, 0.449, 0.6662], ["O", 0.122, 0.0518, 0.6844], ["Hf", 0.0155, 0.8095, 0.7091], ["O", 0.7603, 0.4155, 0.8149], ["O", 0.6009, 0.13, 0.9071], ["N", 0.8686, 0.6438, 0.7378], ["Hf", 0.0196, 0.1243, 0.8714]]}, "structure_after_r2scan": {"lattice_angstrom": [[9.228, 5.328, 0.0], [-9.228, 5.328, 0.0], [0.0, 0.0, 45.553]], "sites_fractional": [["Si", 0.0045, 0.5014, 0.6011], ["Si", 0.1656, 0.8318, 0.5987], ["Si", 0.0064, 0.9982, 0.5995], ["Si", 0.1658, 0.3308, 0.6068], ["Si", 0.3398, 0.6697, 0.6021], ["Si", 0.3357, 0.1615, 0.6029], ["Si", 0.4986, 0.4968, 0.6008], ["Si", 0.6789, 0.8363, 0.6009], ["Si", 0.5037, 0.993, 0.6014], ["Si", 0.6642, 0.329, 0.6008], ["Si", 0.8277, 0.661, 0.6018], ["Si", 0.8376, 0.1666, 0.6017], ["C", 0.1706, 0.667, 0.5875], ["C", 0.3363, 0.9972, 0.5876], ["C", 0.1714, 0.1686, 0.5887], ["C", 0.3311, 0.4974, 0.5897], ["C", 0.5066, 0.8303, 0.5871], ["C", 0.4992, 0.3299, 0.5876], ["C", 0.666, 0.6633, 0.5874], ["C", 0.841, 0.0031, 0.5868], ["C", 0.6684, 0.1646, 0.5883], ["C", 0.8338, 0.4977, 0.5885], ["C", 0.9958, 0.8272, 0.5869], ["C", 0.0039, 0.3343, 0.5889], ["Si", 0.1678, 0.6666, 0.5462], ["Si", 0.3343, 1.0, 0.5463], ["Si", 0.1679, 0.1683, 0.547], ["Si", 0.3319, 0.4989, 0.5473], ["Si", 0.5011, 0.8323, 0.5463], ["Si", 0.4991, 0.332, 0.5463], ["Si", 0.6663, 0.6661, 0.5462], ["Si", 0.8348, 0.0009, 0.546], ["Si", 0.667, 0.1662, 0.5466], ["Si", 0.8332, 0.4997, 0.5465], ["Si", 0.9982, 0.8318, 0.5458], ["Si", 0.0014, 0.3333, 0.5471], ["C", 0.1667, 0.5, 0.5326], ["C", 0.3333, 0.8333, 0.5326], ["C", 0.1667, 1.0, 0.5326], ["C", 0.3333, 0.3333, 0.5326], ["C", 0.5, 0.6667, 0.5326], ["C", 0.5, 0.1667, 0.5326], ["C", 0.6667, 0.5, 0.5326], ["C", 0.8333, 0.8333, 0.5326], ["C", 0.6667, 1.0, 0.5326], ["C", 0.8333, 0.3333, 0.5326], ["C", 0.0, 0.6667, 0.5326], ["C", 0.0, 0.1667, 0.5326], ["Si", 0.1667, 0.5, 0.491], ["Si", 0.3333, 0.8333, 0.491], ["Si", 0.1667, 1.0, 0.491], ["Si", 0.3333, 0.3333, 0.491], ["Si", 0.5, 0.6667, 0.491], ["Si", 0.5, 0.1667, 0.491], ["Si", 0.6667, 0.5, 0.491], ["Si", 0.8333, 0.8333, 0.491], ["Si", 0.6667, 1.0, 0.491], ["Si", 0.8333, 0.3333, 0.491], ["Si", 0.0, 0.6667, 0.491], ["Si", 0.0, 0.1667, 0.491], ["C", 0.1667, 0.6667, 0.4772], ["C", 0.3333, 0.0, 0.4772], ["C", 0.1667, 0.1667, 0.4772], ["C", 0.3333, 0.5, 0.4772], ["C", 0.5, 0.8333, 0.4772], ["C", 0.5, 0.3333, 0.4772], ["C", 0.6667, 0.6667, 0.4772], ["C", 0.8333, 0.0, 0.4772], ["C", 0.6667, 0.1667, 0.4772], ["C", 0.8333, 0.5, 0.4772], ["C", 0.0, 0.8333, 0.4772], ["C", 0.0, 0.3333, 0.4772], ["Si", 0.1667, 0.6667, 0.4358], ["Si", 0.3333, 0.0, 0.4358], ["Si", 0.1667, 0.1667, 0.4358], ["Si", 0.3333, 0.5, 0.4358], ["Si", 0.5, 0.8333, 0.4358], ["Si", 0.5, 0.3333, 0.4358], ["Si", 0.6667, 0.6667, 0.4358], ["Si", 0.8333, 0.0, 0.4358], ["Si", 0.6667, 0.1667, 0.4358], ["Si", 0.8333, 0.5, 0.4358], ["Si", 0.0, 0.8333, 0.4358], ["Si", 0.0, 0.3333, 0.4358], ["C", 1.0, 0.5, 0.4221], ["C", 0.1667, 0.8333, 0.4221], ["C", 0.0, 0.0, 0.4221], ["C", 0.1667, 0.3333, 0.4221], ["C", 0.3333, 0.6667, 0.4221], ["C", 0.3333, 0.1667, 0.4221], ["C", 0.5, 0.5, 0.4221], ["C", 0.6667, 0.8333, 0.4221], ["C", 0.5, 1.0, 0.4221], ["C", 0.6667, 0.3333, 0.4221], ["C", 0.8333, 0.6667, 0.4221], ["C", 0.8333, 0.1667, 0.4221], ["Si", 1.0, 0.5, 0.3805], ["Si", 0.1667, 0.8333, 0.3805], ["Si", 0.0, 0.0, 0.3805], ["Si", 0.1667, 0.3333, 0.3805], ["Si", 0.3333, 0.6667, 0.3805], ["Si", 0.3333, 0.1667, 0.3805], ["Si", 0.5, 0.5, 0.3805], ["Si", 0.6667, 0.8333, 0.3805], ["Si", 0.5, 1.0, 0.3805], ["Si", 0.6667, 0.3333, 0.3805], ["Si", 0.8333, 0.6667, 0.3805], ["Si", 0.8333, 0.1667, 0.3805], ["C", 0.1667, 0.6667, 0.3667], ["C", 0.3333, 0.0, 0.3667], ["C", 0.1667, 0.1667, 0.3667], ["C", 0.3333, 0.5, 0.3667], ["C", 0.5, 0.8333, 0.3667], ["C", 0.5, 0.3333, 0.3667], ["C", 0.6667, 0.6667, 0.3667], ["C", 0.8333, 0.0, 0.3667], ["C", 0.6667, 0.1667, 0.3667], ["C", 0.8333, 0.5, 0.3667], ["C", 0.0, 0.8333, 0.3667], ["C", 0.0, 0.3333, 0.3667], ["H", 0.1667, 0.6667, 0.3432], ["H", 0.3333, 0.0, 0.3432], ["H", 0.1667, 0.1667, 0.3432], ["H", 0.3333, 0.5, 0.3432], ["H", 0.5, 0.8333, 0.3432], ["H", 0.5, 0.3333, 0.3432], ["H", 0.6667, 0.6667, 0.3432], ["H", 0.8333, 0.0, 0.3432], ["H", 0.6667, 0.1667, 0.3432], ["H", 0.8333, 0.5, 0.3432], ["H", 0.0, 0.8333, 0.3432], ["H", 0.0, 0.3333, 0.3432], ["Si", 0.9959, 0.5019, 0.9994], ["Si", 0.1651, 0.8363, 0.9999], ["Si", 0.997, 0.0038, 0.9995], ["Si", 0.1655, 0.3348, 0.0027], ["Si", 0.3305, 0.6637, 0.0017], ["Si", 0.3329, 0.167, 0.0001], ["Si", 0.5001, 0.5022, 0.0003], ["Si", 0.6654, 0.8361, 0.0], ["Si", 0.4929, 0.9936, 0.0004], ["Si", 0.6649, 0.3392, 0.0001], ["Si", 0.8266, 0.6714, 0.9971], ["Si", 0.8293, 0.1674, 0.0008], ["C", 0.1646, 0.6675, 0.0129], ["C", 0.3304, 0.9994, 0.0147], ["C", 0.1654, 0.1681, 0.0139], ["C", 0.332, 0.5003, 0.0149], ["C", 0.4968, 0.8304, 0.014], ["C", 0.499, 0.3353, 0.0141], ["C", 0.6643, 0.6692, 0.014], ["C", 0.8312, 0.0024, 0.0143], ["C", 0.6619, 0.1678, 0.0128], ["C", 0.8317, 0.5046, 0.0126], ["C", 0.9971, 0.8349, 0.0124], ["C", 0.9978, 0.3359, 0.0138], ["Si", 0.1663, 0.667, 0.0551], ["Si", 0.3327, 0.9998, 0.0554], ["Si", 0.1663, 0.1663, 0.0554], ["Si", 0.3337, 0.5003, 0.056], ["Si", 0.4994, 0.8325, 0.0555], ["Si", 0.5, 0.3336, 0.0553], ["Si", 0.6666, 0.6671, 0.055], ["Si", 0.8332, 0.0001, 0.0553], ["Si", 0.6653, 0.1668, 0.055], ["Si", 0.8328, 0.5012, 0.0547], ["Si", 0.999, 0.8334, 0.0545], ["Si", 0.9994, 0.3337, 0.0554], ["C", 0.1667, 0.5, 0.069], ["C", 0.3333, 0.8333, 0.069], ["C", 0.1667, 1.0, 0.069], ["C", 0.3333, 0.3333, 0.069], ["C", 0.5, 0.6667, 0.069], ["C", 0.5, 0.1667, 0.069], ["C", 0.6667, 0.5, 0.069], ["C", 0.8333, 0.8333, 0.069], ["C", 0.6667, 1.0, 0.069], ["C", 0.8333, 0.3333, 0.069], ["C", 0.0, 0.6667, 0.069], ["C", 0.0, 0.1667, 0.069], ["Si", 0.1667, 0.5, 0.1105], ["Si", 0.3333, 0.8333, 0.1105], ["Si", 0.1667, 1.0, 0.1105], ["Si", 0.3333, 0.3333, 0.1105], ["Si", 0.5, 0.6667, 0.1105], ["Si", 0.5, 0.1667, 0.1105], ["Si", 0.6667, 0.5, 0.1105], ["Si", 0.8333, 0.8333, 0.1105], ["Si", 0.6667, 1.0, 0.1105], ["Si", 0.8333, 0.3333, 0.1105], ["Si", 0.0, 0.6667, 0.1105], ["Si", 0.0, 0.1667, 0.1105], ["C", 0.1667, 0.6667, 0.1244], ["C", 0.3333, 0.0, 0.1244], ["C", 0.1667, 0.1667, 0.1244], ["C", 0.3333, 0.5, 0.1244], ["C", 0.5, 0.8333, 0.1244], ["C", 0.5, 0.3333, 0.1244], ["C", 0.6667, 0.6667, 0.1244], ["C", 0.8333, 0.0, 0.1244], ["C", 0.6667, 0.1667, 0.1244], ["C", 0.8333, 0.5, 0.1244], ["C", 0.0, 0.8333, 0.1244], ["C", 0.0, 0.3333, 0.1244], ["Si", 0.1667, 0.6667, 0.1658], ["Si", 0.3333, 0.0, 0.1658], ["Si", 0.1667, 0.1667, 0.1658], ["Si", 0.3333, 0.5, 0.1658], ["Si", 0.5, 0.8333, 0.1658], ["Si", 0.5, 0.3333, 0.1658], ["Si", 0.6667, 0.6667, 0.1658], ["Si", 0.8333, 0.0, 0.1658], ["Si", 0.6667, 0.1667, 0.1658], ["Si", 0.8333, 0.5, 0.1658], ["Si", 0.0, 0.8333, 0.1658], ["Si", 0.0, 0.3333, 0.1658], ["C", 1.0, 0.5, 0.1795], ["C", 0.1667, 0.8333, 0.1795], ["C", 0.0, 0.0, 0.1795], ["C", 0.1667, 0.3333, 0.1795], ["C", 0.3333, 0.6667, 0.1795], ["C", 0.3333, 0.1667, 0.1795], ["C", 0.5, 0.5, 0.1795], ["C", 0.6667, 0.8333, 0.1795], ["C", 0.5, 1.0, 0.1795], ["C", 0.6667, 0.3333, 0.1795], ["C", 0.8333, 0.6667, 0.1795], ["C", 0.8333, 0.1667, 0.1795], ["Si", 1.0, 0.5, 0.2211], ["Si", 0.1667, 0.8333, 0.2211], ["Si", 0.0, 0.0, 0.2211], ["Si", 0.1667, 0.3333, 0.2211], ["Si", 0.3333, 0.6667, 0.2211], ["Si", 0.3333, 0.1667, 0.2211], ["Si", 0.5, 0.5, 0.2211], ["Si", 0.6667, 0.8333, 0.2211], ["Si", 0.5, 1.0, 0.2211], ["Si", 0.6667, 0.3333, 0.2211], ["Si", 0.8333, 0.6667, 0.2211], ["Si", 0.8333, 0.1667, 0.2211], ["C", 0.1667, 0.6667, 0.2349], ["C", 0.3333, 0.0, 0.2349], ["C", 0.1667, 0.1667, 0.2349], ["C", 0.3333, 0.5, 0.2349], ["C", 0.5, 0.8333, 0.2349], ["C", 0.5, 0.3333, 0.2349], ["C", 0.6667, 0.6667, 0.2349], ["C", 0.8333, 0.0, 0.2349], ["C", 0.6667, 0.1667, 0.2349], ["C", 0.8333, 0.5, 0.2349], ["C", 0.0, 0.8333, 0.2349], ["C", 0.0, 0.3333, 0.2349], ["H", 0.1667, 0.6667, 0.2584], ["H", 0.3333, 0.0, 0.2584], ["H", 0.1667, 0.1667, 0.2584], ["H", 0.3333, 0.5, 0.2584], ["H", 0.5, 0.8333, 0.2584], ["H", 0.5, 0.3333, 0.2584], ["H", 0.6667, 0.6667, 0.2584], ["H", 0.8333, 0.0, 0.2584], ["H", 0.6667, 0.1667, 0.2584], ["H", 0.8333, 0.5, 0.2584], ["H", 0.0, 0.8333, 0.2584], ["H", 0.0, 0.3333, 0.2584], ["Hf", 0.2978, 0.5006, 0.8336], ["Si", 0.0432, 0.2872, 0.7788], ["O", 0.1171, 0.6649, 0.9155], ["N", 0.4043, 0.8121, 0.7011], ["O", 0.4962, 0.4856, 0.6366], ["N", 0.9976, 0.0153, 0.9613], ["O", 0.6347, 0.8838, 0.8685], ["N", 0.2337, 0.8956, 0.6821], ["O", 0.1799, 0.3532, 0.9654], ["O", 0.4874, 0.253, 0.8059], ["N", 0.3337, 0.1543, 0.9629], ["Hf", 0.5125, 0.1545, 0.9434], ["O", 0.598, 0.5844, 0.7386], ["Si", 0.6364, 0.2457, 0.8176], ["N", 0.9909, 0.6096, 0.6885], ["N", 0.4858, 0.4984, 0.9628], ["Si", 0.5451, 0.7338, 0.8865], ["O", 0.8493, 0.1634, 0.6372], ["O", 0.7206, 0.6594, 0.7954], ["O", 0.3309, 0.9889, 0.9148], ["O", 0.9652, 0.9524, 0.8478], ["N", 0.8001, 0.6744, 0.9599], ["Hf", 0.8322, 0.5716, 0.786], ["O", 0.5924, 0.6927, 0.6794], ["O", 0.6506, 0.8838, 0.7756], ["Si", 0.2976, 0.6606, 0.7219], ["O", 0.2414, 0.3193, 0.8659], ["Hf", 0.6589, 0.5175, 0.9326], ["Si", 0.6976, 0.5145, 0.7279], ["N", 0.8729, 0.0476, 0.9069], ["Si", 0.3962, 0.971, 0.6997], ["Si", 0.1904, 0.9934, 0.6557], ["Hf", 0.0933, 0.8842, 0.8361], ["O", 0.0114, 0.5202, 0.6371], ["O", 0.3167, 0.937, 0.774], ["Si", 0.9769, 0.5015, 0.9281], ["O", 0.0269, 0.4235, 0.7675], ["O", 0.9936, 0.505, 0.9635], ["Hf", 0.986, 0.1997, 0.9376], ["Si", 0.3166, 0.3304, 0.8986], ["N", 0.666, 0.4515, 0.6922], ["N", 0.4784, 0.9728, 0.9631], ["O", 0.5633, 0.0766, 0.6853], ["O", 0.3121, 0.4621, 0.9168], ["O", 0.4459, 0.7659, 0.9094], ["O", 0.1753, 0.0487, 0.8002], ["Hf", 0.3141, 0.2696, 0.7921], ["O", 0.1569, 0.261, 0.7586], ["O", 0.032, 0.9954, 0.6358], ["O", 0.0686, 0.236, 0.6999], ["O", 0.3974, 0.0959, 0.7205], ["Si", 0.1531, 0.9277, 0.7745], ["N", 0.1473, 0.3131, 0.6454], ["Hf", 0.2334, 0.7218, 0.7793], ["O", 0.3351, 0.3443, 0.692], ["Si", 0.2009, 0.3756, 0.6806], ["Si", 0.9871, 0.6946, 0.8985], ["O", 0.5137, 0.9704, 0.6361], ["N", 0.1025, 0.9633, 0.7425], ["O", 0.9941, 0.8403, 0.9126], ["Si", 0.335, 0.4917, 0.9516], ["O", 0.8343, 0.3065, 0.6965], ["O", 0.4201, 0.4957, 0.8016], ["O", 0.4488, 0.6038, 0.8643], ["Hf", 0.5679, 0.6718, 0.7729], ["O", 0.1707, 0.8401, 0.9633], ["O", 0.9944, 0.3688, 0.9165], ["N", 0.6116, 0.175, 0.8518], ["O", 0.7667, 0.0258, 0.6889], ["N", 0.217, 0.5298, 0.6951], ["N", 0.6712, 0.1024, 0.7393], ["N", 0.6327, 0.1278, 0.7929], ["O", 0.8362, 0.1765, 0.9651], ["O", 0.0244, 0.7198, 0.8644], ["O", 0.2584, 0.6431, 0.8179], ["O", 0.8014, 0.6438, 0.639], ["Hf", 0.2101, 0.166, 0.7239], ["O", 0.6551, 0.333, 0.6373], ["Hf", 0.1669, 0.0093, 0.9388], ["O", 0.3709, 0.6554, 0.7542], ["O", 0.1394, 0.3168, 0.81], ["Hf", 0.7211, 0.0927, 0.8759], ["Hf", 0.4499, 0.1431, 0.878], ["O", 0.3213, 0.6374, 0.9635], ["Hf", 0.5381, 0.1831, 0.7583], ["N", 0.1584, 0.6816, 0.7369], ["Hf", 0.4847, 0.3439, 0.6641], ["Hf", 0.3323, 0.8138, 0.9353], ["Hf", 0.1866, 0.6852, 0.6663], ["Hf", 0.5671, 0.8661, 0.6661], ["O", 0.6748, 0.8516, 0.9645], ["N", 0.0588, 0.7618, 0.7941], ["N", 0.7186, 0.8511, 0.6375], ["Si", 0.7154, 0.059, 0.7725], ["O", 0.6567, 0.3471, 0.9627], ["O", 0.3843, 0.2598, 0.7539], ["N", 0.7034, 0.3945, 0.7532], ["O", 0.909, 0.1977, 0.8557], ["O", 0.8731, 0.8157, 0.6836], ["Si", 0.7164, 0.1337, 0.7043], ["Hf", 0.9609, 0.1023, 0.664], ["Hf", 0.8136, 0.8561, 0.9356], ["O", 0.1678, 0.1794, 0.9119], ["O", 0.6511, 0.6902, 0.9076], ["Hf", 0.9608, 0.4964, 0.7291], ["O", 0.1526, 0.8377, 0.6347], ["N", 0.85, 0.5324, 0.9118], ["Si", 0.7379, 0.7344, 0.6606], ["N", 0.4691, 0.3192, 0.9028], ["O", 0.3424, 0.6856, 0.6383], ["N", 0.3356, 0.1465, 0.6411], ["O", 0.8905, 0.1382, 0.7795], ["O", 0.2635, 0.0335, 0.8574], ["Hf", 0.8262, 0.4495, 0.6662], ["O", 0.123, 0.0464, 0.6842], ["Hf", 0.0209, 0.8064, 0.7091], ["O", 0.7712, 0.4124, 0.8152], ["O", 0.6044, 0.1299, 0.9071], ["N", 0.88, 0.6389, 0.7381], ["Hf", 0.0252, 0.1236, 0.8709]]}, "definitions": "The barrier for holes is the channel's valence edge less the insulator's, and that for electrons is the insulator's conduction edge less the channel's. By our own rule, the glass's valence edge passes over one filled level for every 20 anions, which in oxides usually puts it 0.2 to 0.7 eV under the highest, and with nitrogen can put it further. Its conduction edge passes over up to as many empty levels that are spread over fewer than ten atoms.", "run_times": ["r²SCAN and HSE06 on the channel's crystal (8 atoms): 8 s on 16 vCPUs (Intel Xeon).", "melt, quench and vibrations of the glass with PET-MAD, 6 runs (110 atoms): 1,594 to 2,235 s each on 4 vCPUs (AMD EPYC).", "r²SCAN relaxation of the glass in the DFT code, 6 runs (110 atoms): 132 to 493 s each on 16 vCPUs (AMD EPYC, Intel Xeon).", "levels of the glass in the DFT code, once with HSE06 and twice with dielectric-dependent PBE0, 6 runs (110 atoms): 408 to 631 s each on 16 vCPUs (AMD EPYC, Intel Xeon).", "melt and quench of the insulator on the channel with PET-MAD, 10 runs (288 atoms): 636 to 1,786 s each on 16 vCPUs (AMD EPYC, Intel Xeon).", "r²SCAN relaxation of the stack in the DFT code, 10 runs (384 atoms): 231 to 625 s each on 16 vCPUs (AMD EPYC, Intel Xeon)."]}